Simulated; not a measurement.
{"formula": "Bi4Ge3O12", "space_group": "I-43d", "property": "the electronic and static permittivities, Born charges and optical vibrations at Γ", "method": {"name": "the dielectric response, starting from the crystal as relaxed in PBE+D3", "program": "our DFT code", "run_in": "PBE+D3", "as_run": ["Our DFT code calculated the response to a field and the vibrations at Γ by perturbation theory in PBE+D3, for the relaxed crystal."], "by_quantity": ["birefringence: PBE+D3, of the electrons alone, at long wavelengths; in size", "refractive index: PBE+D3, of the electrons alone, at long wavelengths"], "in_general": "Perturbation theory gives the electronic permittivity and, except in most magnets, the Born charges. Where it can't take the ground state's functional, another stands in. Harmonic vibrations give the ions' part. Against measurements, r²SCAN's electronic permittivity was typically 5% off (HSE06's 2%), at worst 31% high or 66% low, and the top frequency 3%. Across 120 crystals, r²SCAN's static permittivity was typically 4% off below 20, and 21% above. Our DFT code gives the electrons' response and force constants. A repeat uses VASP. Our own scripts take slopes where runs give only forces or Berry phases, impose symmetry and sum rules, find the modes, and apply Gonze and Lee's formulas."}, "notes": ["Our DFT code calculated the response to a field and the vibrations at Γ by perturbation theory in PBE+D3, for the relaxed crystal."], "structure": {"cell": {"a": 10.558}, "sites": [["Bi", "16c", 0.0849, 0.0849, 0.0849], ["Ge", "12a", 0.375, 0, 0.25], ["O", "48e", 0.0401, 0.1254, 0.6775]], "relaxed_in": "PBE+D3", "starting_structure": "a measured one from the Crystallography Open Database"}, "values": {"electronic_permittivity": 4.65, "static_permittivity": 17.0, "refractive_index": 2.157, "birefringence": 0, "lowest_optical_vibration_at_Γ_in_cm⁻¹": 46, "highest_vibration_at_Γ_without_the_longitudinal_shift_in_cm⁻¹": 771, "highest_vibration_at_Γ_with_the_longitudinal_shift_in_cm⁻¹": 771}, "notes_on_the_results": {"notes": ["Electronic permittivity ε∞, with the ions held: 4.65. Well below the gap and above the vibrations, the mean gives a refractive index of 2.157.", "Born charges in e, as means over directions: Bi +4.32 (principal values +3.56, +4.71 and +4.71), Ge +3.70 (principal values +3.30, +3.90 and +3.90), O −2.37 (principal values −3.49, −2.50 and −1.12).", "Static permittivity, with the ions free and the cell held: 17.0. Of the 12.3 that the ions add to the mean, 4.77 comes from the vibration at 146 cm⁻¹ (kinetic energy 43% O, 30% Ge and 27% Bi), 2.12 from that at 172 cm⁻¹ (59% O and 33% Ge) and 1.91 from that at 346 cm⁻¹ (71% O and 28% Ge). The lowest vibration that adds 0.1 or more is at 63 cm⁻¹ (88% Bi), and adds 1.09. The polar vibrations' mean frequency, weighted by what each adds and taken over inverse squares, is 141 cm⁻¹.", "Optical vibrations at Γ, without the longitudinal shift, run from 46 to 771 cm⁻¹, and number 111. The lowest one's kinetic energy is 76% Bi and 20% O, and the highest one's 100% O. With the field that a long polar wave brings, the polar vibrations reach 768 cm⁻¹ at most, so the highest frequency is still the 771 of one that isn't polar."]}, "run_times": {"this_calculation": ["Our DFT code, PBE+D3 DFPT Γ-point phonons, permittivity and Born charges with their ground state (38 atoms, 3×3×3 k-mesh, 4×4×4 k-mesh for the field's response in a reduced basis): 5.6 min on 16 vCPUs (AMD EPYC)."]}}